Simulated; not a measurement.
{"series": "ZrO2 with 2n La on cation sites and n Mo on cation sites, in a cell of 32 formula units, stress-free", "what_changes": "the number n", "about": "These values are gathered from the members' own records, and the series may have further members that aren't given here. A pair of members is compared in the methods that have both. The methods disagree on it if two put it in opposite orders, each by more than any stated margin, and it's otherwise too close to tell if one is within that margin. Signs are counted likewise. A percentage is null where the mean size is within the margin. Agreement between methods doesn't show that they're right.", "quantities": [{"quantity": "the monoclinic (P2₁/c) phase's energy over the polar phase's, in meV per formula unit", "methods_and_checks": ["DFT, from structures that the learned potential PET-MAD proposed. Each semilocal functional has its own relaxations, and any other method is a single point on those of r²SCAN+rVV10. The nearest checks against measurements follow, for r²SCAN+rVV10. The tetragonal phase's energy over the monoclinic's at 0 K, against the heats of that change in hot HfO2 and ZrO2: 28% too high on 2 values (mark 30%); the change is 98% off. This missed our marks. Whether the dopants with which one lab found a high remanent polarisation (Y, La, Sr, Ba, Nd, Sm and Er) favour polar over monoclinic HfO2, at 6.25%, more than those with a low one (Al, Ga, In, Mg, Co and Ni): 42 of 42 pairs go the right way. This met our marks. The order within either group wasn't tested. Which way HfO2's phases move with more Y, Sr, Ba, Mg or Ce, against experiment: 5 of 6 go the right way. This met our marks. The wrong one is Mg's."], "members": [{"member": "n = 0 (Zr32O64)", "r²SCAN+rVV10": -34.2, "r²SCAN": -50.4, "PBEsol": -52.7, "LDA": -39.5, "HSE06": -62.7, "RPA@r²SCAN": -39.3}, {"member": "n = 1 (Zr29La2MoO64)", "r²SCAN+rVV10": -13.7, "r²SCAN": -28.4, "PBEsol": -31.6, "LDA": -18.6, "HSE06": -38.0}, {"member": "n = 2 (Zr26La4Mo2O64)", "note": "Its own record lists a doubt. The cell that is listed as the monoclinic phase is strongly distorted, and lies 44% of the way to the tetragonal phase.", "r²SCAN": -32.7, "PBEsol": -27.2, "LDA": -12.1, "HSE06": -45.9}]}, {"quantity": "the tetragonal (P4₂/nmc) phase's energy over the polar phase's, in meV per formula unit", "methods_and_checks": ["DFT, from structures that the learned potential PET-MAD proposed. Each semilocal functional has its own relaxations, and any other method is a single point on those of r²SCAN+rVV10. The nearest checks against measurements follow, for r²SCAN+rVV10. The tetragonal phase's energy over the monoclinic's at 0 K, against the heats of that change in hot HfO2 and ZrO2: 28% too high on 2 values (mark 30%); the change is 98% off. This missed our marks. Whether the dopants with which one lab found a high remanent polarisation (Y, La, Sr, Ba, Nd, Sm and Er) favour polar over monoclinic HfO2, at 6.25%, more than those with a low one (Al, Ga, In, Mg, Co and Ni): 42 of 42 pairs go the right way. This met our marks. The order within either group wasn't tested. Which way HfO2's phases move with more Y, Sr, Ba, Mg or Ce, against experiment: 5 of 6 go the right way. This met our marks. The wrong one is Mg's."], "members": [{"member": "n = 0 (Zr32O64)", "r²SCAN+rVV10": 26.8, "r²SCAN": 30.4, "PBEsol": 26.0, "LDA": 10.1, "HSE06": 31.7, "RPA@r²SCAN": 24.3}, {"member": "n = 1 (Zr29La2MoO64)", "r²SCAN+rVV10": -7.6, "r²SCAN": -2.7, "PBEsol": -13.6, "LDA": -27.0, "HSE06": -4.5}, {"member": "n = 2 (Zr26La4Mo2O64)", "note": "Its own record lists a doubt. The cell that is listed as tetragonal is so only on average. It has distorted with the cell's own period, and only 65% of the Hf and Zr that could have eight bonds keep them. An undistorted tetragonal phase would lie higher.", "r²SCAN+rVV10": -35.4, "r²SCAN": -34.2, "PBEsol": -34.4, "LDA": -47.7, "HSE06": -35.5}], "agreement": {"margin": 2.0, "all methods": {"on_each_member's_sign": {"agree": 3, "disagree": 0}, "on_each_pair's_order": {"agree": 3, "disagree": 0}}, "r²SCAN against r²SCAN+rVV10": {"on_each_member's_sign": {"agree": 3, "disagree": 0}, "on_each_pair's_order": {"agree": 3, "disagree": 0}, "mean_difference": 3.23, "mean_absolute_difference_as_percent_of_the_mean_size": 13.9, "mean_absolute_difference_in_changes_between_members_as_percent_of_their_mean_size": 5.9}, "PBEsol against r²SCAN+rVV10": {"on_each_member's_sign": {"agree": 3, "disagree": 0}, "on_each_pair's_order": {"agree": 3, "disagree": 0}, "mean_difference": -1.93, "mean_absolute_difference_as_percent_of_the_mean_size": 11.2, "mean_absolute_difference_in_changes_between_members_as_percent_of_their_mean_size": 11.3}, "LDA against r²SCAN+rVV10": {"on_each_member's_sign": {"agree": 3, "disagree": 0}, "on_each_pair's_order": {"agree": 3, "disagree": 0}, "mean_difference": -16.1, "mean_absolute_difference_as_percent_of_the_mean_size": 69.3, "mean_absolute_difference_in_changes_between_members_as_percent_of_their_mean_size": 11.4}, "HSE06 against r²SCAN+rVV10": {"on_each_member's_sign": {"agree": 3, "disagree": 0}, "on_each_pair's_order": {"agree": 3, "disagree": 0}, "mean_difference": 2.63, "mean_absolute_difference_as_percent_of_the_mean_size": 11.6, "mean_absolute_difference_in_changes_between_members_as_percent_of_their_mean_size": 8.0}}}, {"quantity": "the polar phase's gap, in eV", "methods_and_checks": ["DFT, from structures that the learned potential PET-MAD proposed. Each semilocal functional has its own relaxations, and any other method is a single point on those of r²SCAN+rVV10. The gap counts a defect's level. The nearest checks against measurements follow. The HSE06 gap, against a film of Hf0.5Zr0.5O2: 6% too high on 1 value (mark 10%). This met our marks."], "members": [{"member": "n = 0 (Zr32O64)", "r²SCAN+rVV10": 4.4, "r²SCAN": 4.4, "PBEsol": 3.87, "LDA": 3.9, "HSE06": 5.52, "G₀W₀@r²SCAN": 5.76}, {"member": "n = 1 (Zr29La2MoO64)", "r²SCAN+rVV10": 2.26, "r²SCAN": 2.34, "PBEsol": 1.98, "LDA": 1.94, "HSE06": 3.25}, {"member": "n = 2 (Zr26La4Mo2O64)", "r²SCAN+rVV10": 2.23, "r²SCAN": 2.26, "PBEsol": 1.95, "LDA": 1.92, "HSE06": 3.21}], "agreement": {"margin": 0.03, "all methods": {"on_each_member's_sign": {"agree": 3, "disagree": 0}, "on_each_pair's_order": {"agree": 2, "disagree": 0, "too_close_to_tell": 1}}, "r²SCAN against r²SCAN+rVV10": {"on_each_member's_sign": {"agree": 3, "disagree": 0}, "on_each_pair's_order": {"agree": 2, "disagree": 0, "too_close_to_tell": 1}, "mean_difference": 0.0367, "mean_absolute_difference_as_percent_of_the_mean_size": 1.2, "mean_absolute_difference_in_changes_between_members_as_percent_of_their_mean_size": 3.7}, "PBEsol against r²SCAN+rVV10": {"on_each_member's_sign": {"agree": 3, "disagree": 0}, "on_each_pair's_order": {"agree": 2, "disagree": 0, "too_close_to_tell": 1}, "mean_difference": -0.363, "mean_absolute_difference_as_percent_of_the_mean_size": 12.3, "mean_absolute_difference_in_changes_between_members_as_percent_of_their_mean_size": 11.5}, "LDA against r²SCAN+rVV10": {"on_each_member's_sign": {"agree": 3, "disagree": 0}, "on_each_pair's_order": {"agree": 2, "disagree": 0, "too_close_to_tell": 1}, "mean_difference": -0.377, "mean_absolute_difference_as_percent_of_the_mean_size": 12.7, "mean_absolute_difference_in_changes_between_members_as_percent_of_their_mean_size": 8.8}, "HSE06 against r²SCAN+rVV10": {"on_each_member's_sign": {"agree": 3, "disagree": 0}, "on_each_pair's_order": {"agree": 2, "disagree": 0, "too_close_to_tell": 1}, "mean_difference": 1.03, "mean_absolute_difference_as_percent_of_the_mean_size": 34.8, "mean_absolute_difference_in_changes_between_members_as_percent_of_their_mean_size": 6.5}}}, {"quantity": "the barrier to uniform reversal by the tetragonal structure, in meV per formula unit", "methods_and_checks": ["DFT, from structures that the learned potential PET-MAD proposed. Each semilocal functional has its own relaxations, and any other method is a single point on those of r²SCAN+rVV10. A barrier is its top over the starting state, so it leaves out the larger climb from any lower structure on the way. Barriers have no measured values. The nearest checks against measurements follow, for r²SCAN+rVV10. The steepest slope of a uniform reversal's energy against its polarisation, on the route where it's least, against the coercive fields along c of (111) HfO2 films with Ce, Y or Zr: 7.7 times as large on 5 values (mark 50%). This missed our marks. Films switch by nuclei and moving walls."], "members": [{"member": "n = 0 (Zr32O64)", "r²SCAN+rVV10": 42.2, "r²SCAN": 40.8, "PBEsol": 41.5, "LDA": 39.0, "HSE06": 41.1, "RPA@r²SCAN": 45.6}, {"member": "n = 1 (Zr29La2MoO64)", "r²SCAN+rVV10": 21.0, "r²SCAN": 19.6, "PBEsol": 29.2, "LDA": 28.8, "HSE06": 16.4}, {"member": "n = 2 (Zr26La4Mo2O64)", "note": "Its own record lists a doubt. In r²SCAN+rVV10 the band by the tetragonal structure passes through a structure 26 meV per formula unit below both polar states. The barrier that is given counts from the start, and the climb out of that structure is larger. The free path reaches the same state as the route by the tetragonal structure over a lower top whose rows are also in step, so that band's barrier may be only an upper bound. The rest of the free path needn't be uniform, though.", "r²SCAN": 4.3, "PBEsol": 7.7, "LDA": 8.6, "HSE06": 0.9}]}, {"quantity": "the barrier to uniform reversal across the cation planes, in meV per formula unit", "methods_and_checks": ["DFT, from structures that the learned potential PET-MAD proposed. Each semilocal functional has its own relaxations, and any other method is a single point on those of r²SCAN+rVV10. A barrier is its top over the starting state, so it leaves out the larger climb from any lower structure on the way. Barriers have no measured values. The nearest checks against measurements follow, for r²SCAN+rVV10. The steepest slope of a uniform reversal's energy against its polarisation, on the route where it's least, against the coercive fields along c of (111) HfO2 films with Ce, Y or Zr: 7.7 times as large on 5 values (mark 50%). This missed our marks. Films switch by nuclei and moving walls."], "members": [{"member": "n = 0 (Zr32O64)", "r²SCAN+rVV10": 129.1, "r²SCAN": 142.4, "PBEsol": 134.8, "LDA": 130.7, "HSE06": 163.8, "RPA@r²SCAN": 144.0}, {"member": "n = 1 (Zr29La2MoO64)", "r²SCAN+rVV10": 120.5, "r²SCAN": 135.7, "PBEsol": 123.6, "LDA": 120.4, "HSE06": 152.9}, {"member": "n = 2 (Zr26La4Mo2O64)", "r²SCAN+rVV10": 144.1, "r²SCAN": 157.3, "PBEsol": 142.3, "LDA": 138.6, "HSE06": 176.3}], "agreement": {"margin": 2.0, "all methods": {"on_each_member's_sign": {"agree": 3, "disagree": 0}, "on_each_pair's_order": {"agree": 3, "disagree": 0}}, "r²SCAN against r²SCAN+rVV10": {"on_each_member's_sign": {"agree": 3, "disagree": 0}, "on_each_pair's_order": {"agree": 3, "disagree": 0}, "mean_difference": 13.9, "mean_absolute_difference_as_percent_of_the_mean_size": 10.6, "mean_absolute_difference_in_changes_between_members_as_percent_of_their_mean_size": 8.5}, "PBEsol against r²SCAN+rVV10": {"on_each_member's_sign": {"agree": 3, "disagree": 0}, "on_each_pair's_order": {"agree": 3, "disagree": 0}, "mean_difference": 2.33, "mean_absolute_difference_as_percent_of_the_mean_size": 2.7, "mean_absolute_difference_in_changes_between_members_as_percent_of_their_mean_size": 31.8}, "LDA against r²SCAN+rVV10": {"on_each_member's_sign": {"agree": 3, "disagree": 0}, "on_each_pair's_order": {"agree": 3, "disagree": 0}, "mean_difference": -1.33, "mean_absolute_difference_as_percent_of_the_mean_size": 1.8, "mean_absolute_difference_in_changes_between_members_as_percent_of_their_mean_size": 30.1}, "HSE06 against r²SCAN+rVV10": {"on_each_member's_sign": {"agree": 3, "disagree": 0}, "on_each_pair's_order": {"agree": 3, "disagree": 0}, "mean_difference": 33.1, "mean_absolute_difference_as_percent_of_the_mean_size": 25.2, "mean_absolute_difference_in_changes_between_members_as_percent_of_their_mean_size": 10.6}}}, {"quantity": "the barrier on the lowest free path found, in meV per formula unit", "methods_and_checks": ["DFT, from structures that the learned potential PET-MAD proposed. Each semilocal functional has its own relaxations, and any other method is a single point on those of r²SCAN+rVV10. A barrier is its top over the starting state, so it leaves out the larger climb from any lower structure on the way. On a free path the rows of atoms needn't reverse in step, so its barrier depends on the cell's size. The main method is r²SCAN+rVV10. The other methods have only the saddle that is highest in the main one. Barriers have no measured values. The nearest checks against measurements follow, for r²SCAN+rVV10. The steepest slope of a uniform reversal's energy against its polarisation, on the route where it's least, against the coercive fields along c of (111) HfO2 films with Ce, Y or Zr: 7.7 times as large on 5 values (mark 50%). This missed our marks. Films switch by nuclei and moving walls."], "members": [{"member": "n = 0 (Zr32O64)", "note": "Its rows are in step at its top.", "r²SCAN+rVV10": 42.2, "r²SCAN": 40.8, "PBEsol": 41.6, "LDA": 38.3, "HSE06": 40.9}, {"member": "n = 1 (Zr29La2MoO64)", "note": "Its own record lists a doubt. On the free path HSE06 has only a point at the r²SCAN+rVV10 top, and is much lower there. Its own top may lie elsewhere on that path and be higher.", "r²SCAN+rVV10": 12.3, "r²SCAN": 10.5, "PBEsol": 12.4, "LDA": 13.3, "HSE06": 6.7}, {"member": "n = 2 (Zr26La4Mo2O64)", "note": "Its rows are in step at its top. Not every route had a reversed state to search towards. Its own record lists a doubt. In PET-MAD the free path passes through a structure 14 meV per formula unit below both polar states. The barrier that is given counts from the start, and the climb out of that structure is larger. The structure found as the free path's top lies no higher than an end of its path in HSE06 (-2.8 meV per formula unit), so it's no top there, and isn't given as a barrier.", "r²SCAN+rVV10": 2.9, "r²SCAN": 0.1, "PBEsol": 3.6, "LDA": 2.6}], "agreement": {"margin": 2.0, "all methods": {"on_each_member's_sign": {"agree": 2, "disagree": 0, "too_close_to_tell": 1}, "on_each_pair's_order": {"agree": 3, "disagree": 0}}, "r²SCAN against r²SCAN+rVV10": {"on_each_member's_sign": {"agree": 2, "disagree": 0, "too_close_to_tell": 1}, "on_each_pair's_order": {"agree": 3, "disagree": 0}, "mean_difference": -2.0, "mean_absolute_difference_as_percent_of_the_mean_size": 10.5, "mean_absolute_difference_in_changes_between_members_as_percent_of_their_mean_size": 3.6}, "PBEsol against r²SCAN+rVV10": {"on_each_member's_sign": {"agree": 3, "disagree": 0}, "on_each_pair's_order": {"agree": 3, "disagree": 0}, "mean_difference": 0.0667, "mean_absolute_difference_as_percent_of_the_mean_size": 2.4, "mean_absolute_difference_in_changes_between_members_as_percent_of_their_mean_size": 3.3}, "LDA against r²SCAN+rVV10": {"on_each_member's_sign": {"agree": 3, "disagree": 0}, "on_each_pair's_order": {"agree": 3, "disagree": 0}, "mean_difference": -1.07, "mean_absolute_difference_as_percent_of_the_mean_size": 9.1, "mean_absolute_difference_in_changes_between_members_as_percent_of_their_mean_size": 12.5}, "HSE06 against r²SCAN+rVV10": {"on_each_member's_sign": {"agree": 2, "disagree": 0}, "on_each_pair's_order": {"agree": 1, "disagree": 0}, "mean_difference": -3.45, "mean_absolute_difference_as_percent_of_the_mean_size": 12.7, "mean_absolute_difference_in_changes_between_members_as_percent_of_their_mean_size": 14.4}}}, {"quantity": "the polarisation that reverses by the tetragonal structure, in μC/cm²", "methods_and_checks": ["DFT, from structures that the learned potential PET-MAD proposed. Each semilocal functional has its own relaxations, and any other method is a single point on those of r²SCAN+rVV10. The nearest checks against measurements follow, for r²SCAN+rVV10. The polarisation by the tetragonal route, against spontaneous ones inferred from Y-doped HfO2 films: 12% off on 3 values (mark 20%). This met our marks. That polarisation, against √3 times the remanent one of (111) HfO2 films with Ce, Y or Zr: 2.1 times as large on 5 values (mark 20%); the changes are 46% off; 2 of 2 go the right way. This missed our marks. A remanent value counts only the part of a film that is polar and switches."], "members": [{"member": "n = 0 (Zr32O64)", "r²SCAN+rVV10": 53.7, "r²SCAN": 51.7, "PBEsol": 54.5, "LDA": 56.4}, {"member": "n = 1 (Zr29La2MoO64)", "r²SCAN+rVV10": 50.2, "r²SCAN": 45.2, "PBEsol": 50.9, "LDA": 53.5}, {"member": "n = 2 (Zr26La4Mo2O64)", "r²SCAN+rVV10": 39.1, "r²SCAN": 33.7, "PBEsol": 40.0, "LDA": 42.2}], "agreement": {"margin": 0.3, "all methods": {"on_each_member's_sign": {"agree": 3, "disagree": 0}, "on_each_pair's_order": {"agree": 3, "disagree": 0}}, "r²SCAN against r²SCAN+rVV10": {"on_each_member's_sign": {"agree": 3, "disagree": 0}, "on_each_pair's_order": {"agree": 3, "disagree": 0}, "mean_difference": -4.13, "mean_absolute_difference_as_percent_of_the_mean_size": 8.7, "mean_absolute_difference_in_changes_between_members_as_percent_of_their_mean_size": 23.3}, "PBEsol against r²SCAN+rVV10": {"on_each_member's_sign": {"agree": 3, "disagree": 0}, "on_each_pair's_order": {"agree": 3, "disagree": 0}, "mean_difference": 0.8, "mean_absolute_difference_as_percent_of_the_mean_size": 1.7, "mean_absolute_difference_in_changes_between_members_as_percent_of_their_mean_size": 1.4}, "LDA against r²SCAN+rVV10": {"on_each_member's_sign": {"agree": 3, "disagree": 0}, "on_each_pair's_order": {"agree": 3, "disagree": 0}, "mean_difference": 3.03, "mean_absolute_difference_as_percent_of_the_mean_size": 6.4, "mean_absolute_difference_in_changes_between_members_as_percent_of_their_mean_size": 4.1}}}, {"quantity": "the polarisation that reverses across the cation planes, in μC/cm²", "methods_and_checks": ["DFT, from structures that the learned potential PET-MAD proposed. Each semilocal functional has its own relaxations, and any other method is a single point on those of r²SCAN+rVV10. The nearest checks against measurements follow, for r²SCAN+rVV10. The polarisation by the tetragonal route, against spontaneous ones inferred from Y-doped HfO2 films: 12% off on 3 values (mark 20%). This met our marks. That polarisation, against √3 times the remanent one of (111) HfO2 films with Ce, Y or Zr: 2.1 times as large on 5 values (mark 20%); the changes are 46% off; 2 of 2 go the right way. This missed our marks. A remanent value counts only the part of a film that is polar and switches."], "members": [{"member": "n = 0 (Zr32O64)", "r²SCAN+rVV10": 66.5, "r²SCAN": 67.8, "PBEsol": 66.2, "LDA": 66.1}, {"member": "n = 1 (Zr29La2MoO64)", "r²SCAN+rVV10": 67.2, "r²SCAN": 70.4, "PBEsol": 67.4, "LDA": 66.8}, {"member": "n = 2 (Zr26La4Mo2O64)", "r²SCAN+rVV10": 74.8, "r²SCAN": 77.0, "PBEsol": 74.7, "LDA": 74.7}], "agreement": {"margin": 0.3, "all methods": {"on_each_member's_sign": {"agree": 3, "disagree": 0}, "on_each_pair's_order": {"agree": 3, "disagree": 0}}, "r²SCAN against r²SCAN+rVV10": {"on_each_member's_sign": {"agree": 3, "disagree": 0}, "on_each_pair's_order": {"agree": 3, "disagree": 0}, "mean_difference": 2.23, "mean_absolute_difference_as_percent_of_the_mean_size": 3.2, "mean_absolute_difference_in_changes_between_members_as_percent_of_their_mean_size": 22.9}, "PBEsol against r²SCAN+rVV10": {"on_each_member's_sign": {"agree": 3, "disagree": 0}, "on_each_pair's_order": {"agree": 3, "disagree": 0}, "mean_difference": -0.0667, "mean_absolute_difference_as_percent_of_the_mean_size": 0.3, "mean_absolute_difference_in_changes_between_members_as_percent_of_their_mean_size": 6.0}, "LDA against r²SCAN+rVV10": {"on_each_member's_sign": {"agree": 3, "disagree": 0}, "on_each_pair's_order": {"agree": 3, "disagree": 0}, "mean_difference": -0.3, "mean_absolute_difference_as_percent_of_the_mean_size": 0.4, "mean_absolute_difference_in_changes_between_members_as_percent_of_their_mean_size": 3.6}}}]}